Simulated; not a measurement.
{"formula": "SrV4O8", "space_group": "C2/m", "property": "magnetic ground state among collinear orders", "method": {"name": "r²SCAN", "program": "dft", "known_error": "On oxides and halides that come out as metals without a U in our tests, it told rightly whether a magnet has a net moment or is an antiferromagnet in 25 of 44, and gave moments to 32 of 38 that have no magnetic order. Its competing phases and elements may have used any of our builds. Put on one zero, their energies agreed within 0.13 meV per atom in nine of ten, but about one magnetic run in fifty ended in another state."}, "notes": ["The moments are spins alone, and a site's is that within a sphere whose radius is about 0.4 of its atom's shortest bond.", "A label such as V1 counts that element's sites, in the structure's order.", "The polarisation is averaged over about 0.1 eV.", "Without a U, r²SCAN can turn an insulating oxide or halide with moments into a metal.", "r²SCAN can give a metal moments that are too large, or that the real one lacks, and can choose the wrong order."], "caution": "Some of these results are doubtful; see the notes after them.", "values": {"magnetic_order": "ferromagnetic", "kind_of_order_is_decided_in_this_method": false, "net_moment_μB_per_formula_unit": 6.0, "magnetisation_T": 0.4, "site_moments_μB": {"V1": 1.26, "V2": 1.0, "O2": -0.03}, "spin_polarisation_at_fermi_level_percent": 100, "whole_band_gap_of_the_insulating_spin_eV": 3.68, "list_of_orders": [{"order": "parallel spins", "energy_meV_per_magnetic_atom": 0}, {"order": "spins opposed in none of the V1–V1 pairs at 2.74 Å, none of the V1–V2 pairs at 2.82 Å, none of the V2–V2 pairs at 2.97 Å and all at 5.53 Å", "energy_meV_per_magnetic_atom": 0.1}, {"order": "spins opposed in none of the V1–V1 pairs at 2.74 Å, none of the V1–V2 pairs at 2.82 Å, all of the V2–V2 pairs at 2.97 Å and all at 5.53 Å", "energy_meV_per_magnetic_atom": 21}, {"order": "spins opposed in all of the V1–V1 pairs at 2.74 Å, none of the V1–V2 pairs at 2.82 Å, half of the V2–V2 pairs at 2.97 Å and none at 5.53 Å", "energy_meV_per_magnetic_atom": 36}]}, "structure": {"cell": {"a": 9.979, "b": 5.839, "c": 7.857, "beta": 130.71}, "sites": [["Sr", "2a", 0, 0, 0], ["V", "4h", 0, 0.2345, 0.5], ["V", "4i", 0.2844, 0, 0.5375], ["O", "4i", 0.0076, 0, 0.3316], ["O", "4i", 0.5171, 0, 0.6816], ["O", "8j", 0.2414, 0.2462, 0.3273]], "relaxed_in": "r²SCAN", "starting_structure": "a calculated one from the Alexandria database"}, "ground_state": {"method": "r²SCAN", "program": "dft", "energy_above_hull_meV_per_atom": 83}, "notes_on_the_results": {"notes": ["By their coarse meshes of k-points, the list's energies can be several meV off.", "The magnetic order is undecided, since the lowest states are too close to rank with confidence. One of them has opposed spins and no net moment, and the values are for another.", "This is the lowest state found from 29 collinear starts. The list's distances and energies, per V, are from rougher runs with fewer k-points, on the structure relaxed from parallel spins. With the full k-points, and relaxed only where that promised a gain, the best other state lies 0.1 meV per V higher. The list leaves out further states, from +21 up.", "It is a half-metal, with its gap in the minority spin."]}}